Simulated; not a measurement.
{"formula": "KTbCr2O8", "space_group": "P2_12_12_1", "property": "Bader charges", "method": {"name": "r²SCAN, with Bader's analysis of the density", "program": "our DFT code", "known_error": "In our tests on ten compounds of lanthanides with 4f in the core, our DFT code's charge on the lanthanide was 0.03 to 0.08 e higher than VASP's, and no other element's differed by more."}, "notes": ["Sites are numbered by element in the order of the structure's list, and are given only where an element's atoms differ by 0.05 e or more.", "A Bader charge is not an oxidation state: in a salt it's usually smaller, and in an alloy it also counts how the atoms share the space.", "Our own script averages the atoms' charges, and gives any maximum of the density on a bond between two like atoms of a non-metal or metalloid to those atoms.", "The remaining notes are on the crystal's structure and ground state.", "Tb is calculated as trivalent, with its 4f electrons held in the core, so their moment and levels are left out. Its PAW file is pslibrary's, regenerated with an added f projector that was set by agreement with VASP.", "Tb's filled 4f level can really lie above the anions' bands, and narrow the gap greatly.", "The gap in r²SCAN is usually too narrow, unless a real 4f level lies inside it."], "structure": {"cell": {"a": 5.663, "b": 9.164, "c": 13.611}, "sites": [["K", "4a", 0.211, 0.1014, 0.0963], ["Tb", "4a", 0.2208, 0.4559, 0.6422], ["Cr", "4a", 0.2272, 0.3183, 0.3823], ["Cr", "4a", 0.2315, 0.1519, 0.8412], ["O", "4a", 0, 0.1607, 0.9148], ["O", "4a", 0.025, 0.1938, 0.3975], ["O", "4a", 0.0106, 0.7552, 0.8896], ["O", "4a", 0.0313, 0.8825, 0.4073], ["O", "4a", 0.1645, 0.0134, 0.7713], ["O", "4a", 0.1896, 0.3915, 0.2734], ["O", "4a", 0.1972, 0.4446, 0.467], ["O", "4a", 0.2372, 0.6942, 0.2818]], "relaxed_in": "r²SCAN", "starting_structure": "a calculated one from the Materials Project"}, "values": {"mean_charges_e": {"K": 0.9, "Tb": 2.31, "Cr": 2.2, "O": -0.95}, "charges_of_unlike_sites_e": {"O1": -0.98, "O2": -0.94, "O3": -0.94, "O4": -0.96, "O5": -0.92, "O6": -0.97, "O7": -0.96, "O8": -0.94}, "mean_basin_volumes_Å3": {"K": 20.7, "Tb": 13.4, "Cr": 7.1, "O": 16.0}}, "ground_state": {"method": "r²SCAN", "program": "our DFT code", "energy_above_hull_meV_per_atom": 0, "magnetic_order_without_4f_moments": "none"}, "run_times": {"this_property": ["Our DFT code, r²SCAN single point with Bader charges (48 atoms, 60 k-points): 76 s on 16 vCPUs (AMD EPYC)."]}}